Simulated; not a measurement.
{"formula": "ZnS", "space_group": "R3m", "property": "point defect", "of": {"defect": "Al on Zn's site", "site": ["Zn", "3a", 0, 0, 0.2667]}, "method": {"name": "r²SCAN supercell at one k-point, searched from several starting structures in PBEsol, corrected for its size, and set against HSE06's band edges", "program": "VASP 6.6.1, with our DFT code for the band edges and the permittivity, and pydefect 0.10.1 for the correction", "known_error": "Twenty donors' levels were 0.15 eV from measured ones on average, but the seven deeper than 0.1 eV were 0.4 off and the worst 1.4; formation energies were 0.5 eV off for Schottky and Frenkel pairs, nearly all in halides, and a like calculation of neutral oxygen vacancies was 0.8 eV off."}, "notes": ["A DX centre isn't ruled out, since the search has missed that deep state of charge −1 in other such donors. Only the nearest neighbours are listed, so longer bonds may be left out. HSE06 often makes so wide a gap too narrow, by a few tenths of an eV or, in the widest, by over 2 eV, so levels may lie further from one edge or both than is given, and one just inside the true gap may be missed. The edges' error also passes into the formation energies of charged states, and of those with a shallow or localised carrier.", "The remaining notes are on the crystal's structure and ground state.", "The gap in r²SCAN is typically 20 to 30% too narrow, by our tests."], "caution": "Some of these results are doubtful; see the notes after them.", "values": {"host_band_gap_eV": 3.42, "stable_charges": [1, 0], "further_charges_may_be_stable": true, "transition_levels": [{"charges": "+1/0", "above_valence_band_eV": 3.38, "below_conduction_band_eV": 0.04, "kind": "shallow donor"}], "formation_energy_with_fermi_level_at_valence_band_top_eV": {"+1": -1.98, "0": 1.41, "-1": 5.18}, "formation_energy_with_fermi_level_in_mid_gap_eV": -0.27, "growth_for_these_energies": {"favours_the_defect": "most", "chemical_potentials_from_elements_at_0_K_eV": {"Al": -0.29, "Zn": 0.0}, "in_equilibrium_with": ["elemental Zn", "solid ZnAl₂S₄ from the Materials Project"]}}, "measured": ["Measured on ZnS (phase not stated): defect level below the conduction band 180 meV (for Al, donor).", "Measured on ZnS (phase not stated): defect level below the conduction band 0.1 eV (for Al, donor, Al on Zn site).", "Measured on ZnS (phase not stated): defect level below the conduction band 0.074 eV (single crystal, for Al, shallow donor, thermal ionisation energy)."], "structure": {"cell": {"a": 3.807, "c": 46.802}, "sites": [["Zn", "3a", 0, 0, 0], ["Zn", "3a", 0, 0, 0.1334], ["Zn", "3a", 0, 0, 0.2667], ["Zn", "3a", 0, 0, 0.4001], ["Zn", "3a", 0, 0, 0.5335], ["S", "3a", 0, 0, 0.0499], ["S", "3a", 0, 0, 0.1833], ["S", "3a", 0, 0, 0.3166], ["S", "3a", 0, 0, 0.45], ["S", "3a", 0, 0, 0.5834]], "relaxed_in": "r²SCAN", "starting_structure": "a measured one from the Crystallography Open Database"}, "ground_state": {"method": "r²SCAN", "program": "our DFT code", "energy_above_hull_meV_per_atom": 0, "magnetic_order": "none"}, "notes_on_the_results": {"notes": ["Charges from +1 to −1 were calculated, in a supercell of 70 atoms whose images lie 10.1 Å apart. There, at one k-point, VASP relaxed twelve defect structures with PBEsol, and then, with r²SCAN, the best at each charge that the defect held. A relaxation stops, often at its first step in the second functional, once it is predicted to gain under 4 meV more in the first or 8 meV in the second, and that gain is counted. One that runs out of steps may have up to 50 meV left. The size correction (after Kumagai and Oba) uses a static permittivity of 8.3 to 8.7 by axis. Of three sites it is on the one that is lowest at a charge of +1, by 0.01 and 0.02 eV in PBEsol. Its other charges were started only there, and on another site its levels may differ. Of the five sites that Zn has, only three were calculated.", "Aligned by the mean electrostatic potential, HSE06's valence-band top lies 0.46 eV below r²SCAN's, and its conduction-band bottom 0.20 eV above r²SCAN's, whose gap is 2.77 eV with the supercell's settings. Unless it is said below, a deep level stays put while those edges move, so its depth changes by that edge's shift.", "The level (+1/0) is shallow: no deeper state of its electron was found by a search that began in PBEsol, and a hydrogen-like model with a calculated band mass of 0.21 free-electron masses binds it by roughly 0.039 eV. No negative state was found to be stable in the gap (though the crossing (+1/−1) lies only 0.16 eV inside the conduction band).", "At a charge of +1, it has 4 S at 2.27 Å, where Zn had 4 S at 2.33 Å.", "At a charge of −1 it or the atoms near it can rearrange, but the best such structure that was found misses being stable by 0.35 eV where it comes nearest: it has 4 S at 2.32 to 2.53 Å and 1 Zn at 2.55 Å, where Zn had 4 S at 2.33 Å, and lies 0.5 Å off the site, and one Zn atom has moved 1.0 Å towards the defect's site.", "With the Fermi level less than 1.98 eV above the valence-band top its energy is below zero, so it would form until it had pushed the Fermi level back.", "Another form of this crystal is 2 meV per atom lower, so this one may be unstable to a distortion that this supercell can't hold."]}, "run_times": {"this_property": ["Our DFT code, r²SCAN single point (10 atoms, 64 k-points): 6 s on 4 vCPUs (Intel Xeon).", "Our DFT code, HSE06 single point (10 atoms, 64 k-points): 31 s on 16 vCPUs (Intel Xeon).", "Our DFT code, r²SCAN single point with band energies (10 atoms, 121 k-points, bands at 4 k-points): 17 s on 4 vCPUs (Intel Xeon).", "Our DFT code, r²SCAN DFPT Γ-point phonons, permittivity and Born charges with their ground state (10 atoms, 100 k-points, 240-point k-mesh for the field's response in a reduced basis): 8.2 min on 16 vCPUs (Intel Xeon).", "pydefect, finite-size charge corrections, 16 runs: 2 to 4 s each on 4 vCPUs (AMD EPYC), summing to 42 s.", "Its runs, timed or not, include those on the perfect crystal, and any on an element, but not those behind its hull of competing phases."]}}